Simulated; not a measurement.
{"material": "PdH on c-BN(110)", "family": "contacts to nitride semiconductors", "design": {"semiconductor": "c-BN", "face": "(110)", "contact": "PdH"}, "name": "PdH on c-BN(110)", "semiconductor": "c-BN", "semiconductor_face": "(110)", "contact": "PdH", "contact_structure": "relaxed from COD 1539199", "contact_space_group": "Fm-3m", "spin": "none, so any magnetic order is left out", "terminating_element": null, "segregated_element": null, "method": "Periodic cells of alternating semiconductor and contact, each with two interfaces and its own orientation of the contact, which takes the strain. The learned potential PET-MAD chose each cell's endings and arrangement. Our DFT code then relaxed all but the semiconductor's middle in r²SCAN (PAW, 480 eV). A barrier joins r²SCAN's Fermi level to the bulk's HSE06 band edges through the electrostatic potential in that middle, with spin–orbit coupling in the valence edge. It and the interface energy are means of the cell's two interfaces. The interface energy is against the bulk semiconductor and the strained contact, whose strain energy is the learned potential's, at the chemical potentials given, which are in the middle of any range that is left free, and against the pure element for any added atoms. That with no reservoir has each cell at the potentials that favour it least, of those that the two crystals allow. A relaxation has settled once its forces are under 0.12 eV/Å and the next step promises under 0.03 eV, or once they are under 0.35 eV/Å and two steps have gained under 0.03 eV.", "check_against_measurements": {"summary": "This method failed its comparison with measurements on such contacts. Against published electron barriers of 13 contacts on GaN and AlN, it was 1.16 eV off (root mean square), though studies of n-type and p-type layers differ by more than that among themselves. Within one study, the difference between two contacts was 1.00 eV off, which is worse than the 0.42 eV of predicting none. AlGaN₂, BN, most compounds and interface energies are unchecked. That comparison came before the search was made to favour stoichiometric faces, and a rerun of most of its cases was still worse than predicting none. The calculated gaps of GaN and AlN are 3.15 and 5.61 eV, against a measured 3.43 (Liu et al., MRS Proceedings) and 6.02 (Physical Review B 82, 075208, 2010). So these values are this method's, and aren't known to be a real contact's.", "properties": {}}, "notes": ["with one cell, the barrier is that of the arrangement found, and another search could give a different one", "every interface is clean and at 0 K; the search lets the outer 3 to 4 Å of each crystal mix, which for a reactive metal can take up most or all of the contact, as that may be only 11 Å thick", "the search is short and can miss the lowest arrangement, and the barriers have no image lowering or band bending", "the k-mesh is shifted to leave out the zone's centre, so states at a band's very edge aren't sampled; a negative barrier means that the Fermi level lies in the band, and its size is rough", "VASP supplied the band edges' small steps from the k-mesh to the true extrema, and the spin–orbit shift", "in choosing the cells, any more or less N than a stoichiometric face has was priced at whichever end of the semiconductor's range of chemical potentials favours it least"], "electron_barrier_eV": 4.11, "hole_barrier_eV": 1.68, "hse06_band_gap_eV": 5.78, "interface_energy_J_per_m2": 1.25, "interface_energy_with_no_reservoir_J_per_m2": 1.37, "values_are": "means over the cells", "cells_without_a_result": 0, "barrier_standard_error_eV": 0.27, "barrier_standard_error_is": "from the 0.27 eV by which such a contact's cells usually scatter", "chemical_potentials_against_the_elements_eV": {"B": -1.32, "N": -1.32, "Pd": -0.07, "H": -0.07}, "cells": [{"contact_face": "(111)", "contact_strains_percent": [1.7, -0.3], "area_angstrom2": 36.9, "formula": "H34B52N52Pd25", "electron_barrier_eV": 4.11, "hole_barrier_eV": 1.68, "interface_energy_J_per_m2": 1.25, "rough_electron_barriers_at_the_semiconductors_upper_and_lower_faces_from_the_field_in_its_middle_eV": [4.01, 4.2], "k_mesh": [6, 4, 1], "largest_force_eV_per_angstrom": 0.28, "relaxation_settled": true, "thickest_mixed_layer_angstrom": 0.0, "contact_atoms": 59, "contact_atoms_over_3.6_angstrom_from_the_semiconductors": 31, "structure_from_the_learned_potential": {"lattice_angstrom": [[-5.11, 0.0, 0.0], [-2.555, -7.227, 0.0], [-1.675, -2.327, 31.068]], "species": ["H", "Pd", "Pd", "Pd", "Pd", "Pd", "H", "H", "H", "H", "H", "H", "H", "H", "H", "H", "H", "B", "B", "B", "B", "N", "N", "N", "N", "N", "B", "B", "N", "N", "N", "B", "B", "B", "B", "B", "B", "N", "N", "N", "N", "N", "N", "N", "N", "B", "B", "B", "B", "N", "N", "N", "N", "B", "B", "B", "B", "N", "N", "N", "N", "B", "B", "B", "B", "N", "N", "N", "N", "B", "B", "B", "B", "N", "N", "N", "N", "B", "B", "B", "B", "N", "N", "N", "N", "B", "B", "B", "B", "N", "N", "B", "N", "N", "B", "B", "B", "N", "N", "N", "N", "B", "B", "B", "B", "B", "B", "B", "B", "N", "N", "N", "N", "N", "N", "N", "N", "B", "B", "B", "B", "H", "H", "H", "H", "H", "H", "H", "H", "H", "H", "H", "Pd", "Pd", "Pd", "Pd", "Pd", "H", "Pd", "Pd", "Pd", "Pd", "Pd", "H", "H", "H", "H", "H", "Pd", "Pd", "Pd", "Pd", "Pd", "H", "H", "H", "H", "H", "Pd", "Pd", "Pd", "Pd", "Pd"], "cartesian_positions_angstrom": [[-3.338, -6.471, -11.31], [-1.342, -0.564, -10.283], [-3.762, -4.934, -10.289], [-1.148, -3.33, -10.335], [-3.753, -2.032, -10.15], [-6.36, -6.332, -10.15], [-2.805, -3.532, -9.86], [-5.483, -4.811, -9.864], [-4.753, -0.61, -9.84], [-6.392, -6.067, -8.093], [-3.833, -2.397, -8.11], [-1.263, -2.449, -8.073], [-3.828, -6.042, -8.086], [-2.551, -0.346, -7.837], [-2.542, -3.963, -7.828], [-5.108, -3.97, -7.837], [-5.108, -0.354, -7.815], [-3.824, -1.793, -7.02], [-3.825, -5.417, -7.03], [-1.273, -1.805, -7.022], [-6.384, -5.416, -7.02], [-2.547, -0.914, -6.987], [-2.547, -4.531, -6.98], [-5.107, -4.536, -6.985], [-5.107, -0.922, -6.967], [-3.834, -2.715, -5.752], [-5.103, -7.218, -5.732], [-2.549, -3.599, -5.735], [-6.382, -6.324, -5.749], [-1.274, -2.71, -5.744], [-3.824, -6.33, -5.75], [-5.111, -3.608, -5.735], [-2.546, -7.219, -5.726], [-3.829, -1.805, -4.467], [-1.274, -1.804, -4.464], [-3.826, -5.42, -4.47], [-6.384, -5.413, -4.467], [-5.107, -0.905, -4.464], [-5.104, -4.516, -4.466], [-2.553, -4.512, -4.471], [-2.554, -0.904, -4.466], [-6.387, -6.323, -3.194], [-3.832, -6.323, -3.194], [-3.832, -2.71, -3.194], [-1.278, -2.71, -3.194], [-5.11, -3.613, -3.194], [-2.555, -3.613, -3.194], [-2.555, 0.0, -3.194], [0.0, 0.0, -3.194], [-5.11, -4.517, -1.916], [-2.555, -4.517, -1.916], [-2.555, -0.903, -1.916], [-5.11, -0.903, -1.916], [-3.832, -1.807, -1.916], [-1.278, -1.807, -1.916], [-3.832, -5.42, -1.916], [-6.387, -5.42, -1.916], [-3.832, -2.71, -0.639], [-1.278, -2.71, -0.639], [-3.832, -6.323, -0.639], [-6.387, -6.323, -0.639], [-2.555, 0.0, -0.639], [0.0, 0.0, -0.639], [-2.555, -3.613, -0.639], [-5.11, -3.613, -0.639], [-2.555, -0.903, 0.639], [-5.11, -0.903, 0.639], [-2.555, -4.517, 0.639], [-5.11, -4.517, 0.639], [-3.832, -5.42, 0.639], [-6.387, -5.42, 0.639], [-1.278, -1.807, 0.639], [-3.832, -1.807, 0.639], [-3.832, -6.323, 1.916], [-6.387, -6.323, 1.916], [-1.278, -2.71, 1.916], [-3.832, -2.71, 1.916], [-2.555, -3.613, 1.916], [-5.11, -3.613, 1.916], [0.0, 0.0, 1.916], [-2.555, 0.0, 1.916], [-2.555, -4.517, 3.194], [-5.11, -4.517, 3.194], [-5.11, -0.903, 3.194], [-2.555, -0.903, 3.194], [-1.278, -1.807, 3.194], [-3.832, -1.807, 3.194], [-6.387, -5.42, 3.194], [-3.832, -5.42, 3.194], [-3.832, -2.714, 4.468], [-1.276, -2.708, 4.47], [-2.551, -3.613, 4.464], [-6.383, -6.322, 4.473], [-3.828, -6.326, 4.469], [-5.11, -3.614, 4.464], [-2.549, -7.226, 4.465], [-5.106, -7.228, 4.467], [-2.558, -4.513, 5.74], [-5.113, -4.514, 5.738], [-5.108, -0.901, 5.738], [-2.553, -0.906, 5.74], [-1.273, -1.802, 5.742], [-3.832, -1.804, 5.741], [-3.834, -5.416, 5.741], [-6.39, -5.413, 5.746], [-5.104, -3.601, 7.0], [-2.552, -7.216, 7.006], [-2.554, -3.604, 7.007], [-5.11, -7.214, 7.003], [-1.276, -2.712, 7.02], [-3.832, -6.327, 7.018], [-3.828, -2.711, 7.018], [-6.387, -6.321, 7.029], [-5.106, -4.532, 8.243], [-5.114, -0.921, 8.251], [-2.55, -4.532, 8.255], [-2.556, -0.921, 8.247], [-1.279, -1.803, 8.29], [-6.382, -5.408, 8.298], [-3.828, -5.419, 8.297], [-3.834, -1.806, 8.298], [-5.095, -3.948, 9.082], [-5.126, -0.34, 9.094], [-2.553, -3.952, 9.1], [-2.549, -0.339, 9.092], [-1.271, -2.448, 9.353], [-3.835, -2.442, 9.343], [-3.832, -6.061, 9.34], [-6.386, -6.022, 9.382], [-2.212, -1.255, 11.082], [-4.816, -0.067, 11.127], [-5.516, -4.316, 11.148], [-1.243, -2.784, 11.466], [-6.443, -5.796, 11.46], [-3.888, -1.479, 11.625], [-3.824, -4.413, 11.607], [-3.92, -7.127, 11.676], [-2.927, -3.003, 12.092], [-5.588, -1.404, 13.89], [-3.023, 0.022, 13.876], [-2.946, -5.747, 13.894], [-5.567, -4.304, 13.809], [-3.002, -2.865, 13.956], [-1.398, 0.087, 14.76], [-6.337, -5.756, 14.736], [-4.016, -4.493, 14.843], [-1.27, -2.915, 14.698], [-4.089, -1.328, 14.963], [-4.696, -2.833, 16.199], [-2.101, -1.377, 16.241], [-4.639, 0.031, 16.195], [-4.65, -5.717, 16.134], [-2.093, -4.276, 16.228], [-5.736, -1.509, 17.396], [-2.884, -0.084, 17.617], [-2.862, -5.763, 17.779], [-5.47, -4.334, 17.593], [-2.74, -3.137, 17.474], [-3.816, -4.306, 18.494], [-1.217, -2.872, 18.581], [-3.811, -1.418, 18.511], [-1.19, 0.035, 18.513], [-6.28, -5.759, 18.496]]}, "structure_relaxed_in_r2scan": {"lattice_angstrom": [[-5.11, 0.0, 0.0], [-2.555, -7.227, 0.0], [-1.689, -2.256, 31.425]], "species": ["H", "Pd", "Pd", "Pd", "Pd", "Pd", "H", "H", "H", "H", "H", "H", "H", "H", "H", "H", "H", "B", "B", "B", "B", "N", "N", "N", "N", "N", "B", "B", "N", "N", "N", "B", "B", "B", "B", "B", "B", "N", "N", "N", "N", "N", "N", "N", "N", "B", "B", "B", "B", "N", "N", "N", "N", "B", "B", "B", "B", "N", "N", "N", "N", "B", "B", "B", "B", "N", "N", "N", "N", "B", "B", "B", "B", "N", "N", "N", "N", "B", "B", "B", "B", "N", "N", "N", "N", "B", "B", "B", "B", "N", "N", "B", "N", "N", "B", "B", "B", "N", "N", "N", "N", "B", "B", "B", "B", "B", "B", "B", "B", "N", "N", "N", "N", "N", "N", "N", "N", "B", "B", "B", "B", "H", "H", "H", "H", "H", "H", "H", "H", "H", "H", "H", "Pd", "Pd", "Pd", "Pd", "Pd", "H", "Pd", "Pd", "Pd", "Pd", "Pd", "H", "H", "H", "H", "H", "Pd", "Pd", "Pd", "Pd", "Pd", "H", "H", "H", "H", "H", "Pd", "Pd", "Pd", "Pd", "Pd"], "cartesian_positions_angstrom": [[-3.533, -6.463, -11.387], [-1.197, -0.694, -10.512], [-3.774, -4.902, -10.521], [-1.211, -3.476, -10.561], [-3.747, -2.06, -10.571], [-6.322, -6.415, -10.486], [-2.855, -3.473, -9.931], [-5.471, -4.904, -9.973], [-4.633, -0.649, -9.934], [-6.386, -6.062, -8.062], [-3.828, -2.433, -8.06], [-1.267, -2.439, -8.073], [-3.825, -6.053, -8.072], [-2.556, -0.362, -7.823], [-2.546, -3.972, -7.827], [-5.11, -3.975, -7.832], [-5.097, -0.356, -7.818], [-3.828, -1.804, -7.023], [-3.828, -5.421, -7.026], [-1.271, -1.809, -7.024], [-6.383, -5.418, -7.021], [-2.547, -0.927, -6.974], [-2.552, -4.539, -6.979], [-5.105, -4.539, -6.981], [-5.107, -0.925, -6.971], [-3.828, -2.709, -5.746], [-5.106, -7.216, -5.74], [-2.549, -3.606, -5.738], [-6.384, -6.321, -5.748], [-1.272, -2.712, -5.749], [-3.831, -6.32, -5.747], [-5.106, -3.608, -5.739], [-2.554, -7.216, -5.737], [-3.83, -1.807, -4.468], [-1.274, -1.807, -4.472], [-3.829, -5.419, -4.468], [-6.383, -5.419, -4.47], [-5.107, -0.902, -4.464], [-5.106, -4.516, -4.466], [-2.552, -4.517, -4.465], [-2.551, -0.902, -4.467], [-6.387, -6.323, -3.194], [-3.832, -6.323, -3.194], [-3.832, -2.71, -3.194], [-1.278, -2.71, -3.194], [-5.11, -3.613, -3.194], [-2.555, -3.613, -3.194], [-2.555, 0.0, -3.194], [0.0, 0.0, -3.194], [-5.11, -4.517, -1.916], [-2.555, -4.517, -1.916], [-2.555, -0.903, -1.916], [-5.11, -0.903, -1.916], [-3.832, -1.807, -1.916], [-1.278, -1.807, -1.916], [-3.832, -5.42, -1.916], [-6.387, -5.42, -1.916], [-3.832, -2.71, -0.639], [-1.278, -2.71, -0.639], [-3.832, -6.323, -0.639], [-6.387, -6.323, -0.639], [-2.555, 0.0, -0.639], [0.0, 0.0, -0.639], [-2.555, -3.613, -0.639], [-5.11, -3.613, -0.639], [-2.555, -0.903, 0.639], [-5.11, -0.903, 0.639], [-2.555, -4.517, 0.639], [-5.11, -4.517, 0.639], [-3.832, -5.42, 0.639], [-6.387, -5.42, 0.639], [-1.278, -1.807, 0.639], [-3.832, -1.807, 0.639], [-3.832, -6.323, 1.916], [-6.387, -6.323, 1.916], [-1.278, -2.71, 1.916], [-3.832, -2.71, 1.916], [-2.555, -3.613, 1.916], [-5.11, -3.613, 1.916], [0.0, 0.0, 1.916], [-2.555, 0.0, 1.916], [-2.555, -4.517, 3.194], [-5.11, -4.517, 3.194], [-5.11, -0.903, 3.194], [-2.555, -0.903, 3.194], [-1.278, -1.807, 3.194], [-3.832, -1.807, 3.194], [-6.387, -5.42, 3.194], [-3.832, -5.42, 3.194], [-3.831, -2.706, 4.464], [-1.275, -2.71, 4.465], [-2.556, -3.609, 4.465], [-6.388, -6.318, 4.467], [-3.834, -6.32, 4.467], [-5.105, -3.609, 4.465], [-2.554, -7.222, 4.466], [-5.112, -7.224, 4.467], [-2.554, -4.514, 5.738], [-5.111, -4.512, 5.738], [-5.107, -0.901, 5.739], [-2.553, -0.902, 5.741], [-1.275, -1.807, 5.743], [-3.83, -1.807, 5.742], [-3.834, -5.417, 5.744], [-6.387, -5.418, 5.742], [-5.107, -3.608, 7.014], [-2.555, -7.222, 7.015], [-2.556, -3.609, 7.012], [-5.107, -7.222, 7.015], [-1.277, -2.715, 7.021], [-3.83, -6.324, 7.022], [-3.831, -2.712, 7.021], [-6.386, -6.325, 7.02], [-5.104, -4.537, 8.25], [-5.112, -0.928, 8.251], [-2.555, -4.539, 8.251], [-2.551, -0.934, 8.25], [-1.274, -1.81, 8.288], [-6.383, -5.413, 8.29], [-3.83, -5.415, 8.289], [-3.834, -1.806, 8.294], [-5.098, -3.965, 9.094], [-5.125, -0.355, 9.094], [-2.563, -3.972, 9.099], [-2.542, -0.36, 9.095], [-1.265, -2.467, 9.335], [-3.838, -2.441, 9.341], [-3.836, -6.058, 9.331], [-6.384, -6.046, 9.344], [-2.17, -1.314, 11.128], [-4.777, -0.044, 11.133], [-5.534, -4.35, 11.189], [-1.273, -2.849, 11.599], [-6.438, -5.804, 11.659], [-3.853, -1.446, 11.693], [-3.87, -4.455, 11.69], [-3.862, -7.188, 11.748], [-2.986, -3.023, 12.14], [-5.537, -1.413, 13.969], [-3.001, 0.014, 13.966], [-2.972, -5.757, 14.001], [-5.54, -4.32, 13.95], [-2.999, -2.885, 13.997], [-1.366, 0.038, 14.729], [-6.39, -5.785, 14.712], [-3.976, -4.503, 15.064], [-1.304, -2.875, 14.607], [-4.11, -1.384, 15.208], [-4.649, -2.855, 16.276], [-2.108, -1.408, 16.295], [-4.643, 0.003, 16.304], [-4.655, -5.743, 16.268], [-2.104, -4.294, 16.293], [-5.738, -1.442, 17.36], [-2.905, -0.01, 17.763], [-2.9, -5.784, 17.837], [-5.482, -4.325, 17.774], [-2.774, -3.165, 17.535], [-3.796, -4.311, 18.587], [-1.206, -2.869, 18.597], [-3.789, -1.427, 18.614], [-1.216, 0.016, 18.598], [-6.332, -5.77, 18.587]]}}], "notes_on_the_results": {"notes": ["the search could add or remove atoms at the chemical potentials given, as if from a reservoir, and the interface energy includes what that gained; had the two crystals been their only source, with pure elements left over, the same cells would give 1.37 J/m², or less if those elements reacted in turn"]}, "run_times": ["structure search with the learned potential PET-MAD, 2 runs (148 to 163 atoms): 943 to 1,368 s each on 16 vCPUs (AMD EPYC).", "r²SCAN relaxation in our DFT code (163 atoms): 221 s on 16 vCPUs (Intel Xeon).", "r²SCAN single point in our DFT code (163 atoms): 555 s on 16 vCPUs (Intel Xeon)."]}